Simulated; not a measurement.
{"formula": "Ba3Ca4Mg", "space_group": "P4/mmm", "property": "magnetic ground state among collinear orders", "method": {"name": "r²SCAN", "program": "dft", "known_error": "On metals with no moment on V to Ni or in an f shell in our tests, it told rightly whether a magnet has a net moment or is an antiferromagnet in 4 of 7, gave moments to 7 of 18 that have no magnetic order, and made weak magnets' moments several times too large. Its competing phases and elements may have used any of our builds. Put on one zero, their energies agreed within 0.13 meV per atom in nine of ten, but about one magnetic run in fifty ended in another state."}, "notes": ["The moments are spins alone, and a site's is that within a sphere whose radius is about 0.4 of its atom's shortest bond.", "A label such as Ba1 counts that element's sites, in the structure's order."], "caution": "Some of these results are doubtful; see the notes after them.", "structure": {"cell": {"a": 4.117, "c": 22.89}, "sites": [["Ba", "1a", 0, 0, 0], ["Ba", "2g", 0, 0, 0.2765], ["Ca", "2h", 0.5, 0.5, 0.1375], ["Ca", "2h", 0.5, 0.5, 0.4178], ["Mg", "1b", 0, 0, 0.5]], "relaxed_in": "r²SCAN", "starting_structure": "a calculated one from the Alexandria database"}, "values": {"magnetic_order": "antiferromagnetic", "kind_of_order_is_decided_in_this_method": true, "net_moment_μB_per_formula_unit": 0.0}, "ground_state": {"method": "r²SCAN", "program": "dft", "energy_above_hull_meV_per_atom": 34}, "notes_on_the_results": {"notes": ["By their coarse meshes of k-points, the list's energies can be several meV off.", "Spins are parallel out to 22.17 Å, and opposed in all of the Ba1–Ba1 pairs at 22.89 Å and in all at 23.26 Å. The spins form alternating (001) layers, 22.9 Å apart. Only some starts reach its moments, and DFT often gives such a metal moments that the real one lacks, so this one's may not be real.", "This is the lowest state found from five collinear starts. The list's distances and energies, per magnetic atom, are from rougher runs with fewer k-points, on the structure relaxed from parallel spins. With the two compared states relaxed and with the full k-points, this state lies 97 meV per magnetic atom below parallel spins. The list leaves out further states, from −68 up. The atoms that count as magnetic here are 1/3 of the Ba."]}}